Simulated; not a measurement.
{"formula": "TbNb6Sn6", "space_group": "P6/mmm", "property": "optical response and colour of a metal", "method": {"name": "r²SCAN", "program": "our DFT code", "known_error": "In our tests on 21 metals, its reflectance near 633 nm missed the measured one by 4 percentage points in the median, but by 19 to 28 in copper, TiN and AuAl₂, and in an earlier test by 38 in VN."}, "notes": ["The spectrum is that of independent particles, without local fields or spin–orbit coupling. The free electrons' damping isn't calculated, but taken as 0.1 eV. The transitions between bands are smeared by 0.1 eV, and their lifetimes, which would smooth peaks and dips, are left out.", "A reflectance is a flat surface's at normal incidence, and the colour is that of its mirror reflection in daylight. They and ε are means over polarisations. The film is free-standing and has that mean ε, and the sunlight is AM1.5G. The sphere is far smaller than the wavelength, and a value for a range is a mean over photon energy.", "The 4f electrons of Tb are held in the core, so every transition from or to them is missing.", "The lowest plasmon is taken as the first energy at which ε₁ rises through zero with an ε₂ under 2, or under 5 if that zero is sharp. The strongest peak of energy loss can lie far higher. Over 8 eV ε₁ often grazes zero, so the plasmon can be many eV wide, and another zero could have counted. Its energy hasn't been tested against measurement.", "The remaining notes are on the crystal's structure and ground state.", "Tb is calculated as trivalent, with its 4f electrons held in the core, so their moment and levels are left out. Its PAW file is pslibrary's, regenerated with an added f projector that was set by agreement with VASP.", "The ground state's values with spin–orbit coupling are our DFT code's without it, plus the changes that VASP finds in r²SCAN, since our DFT code can't add it with our PAW files that hold 4f electrons in the core."], "structure": {"cell": {"a": 5.779, "c": 9.615}, "sites": [["Tb", "1a", 0, 0, 0], ["Nb", "6i", 0.5, 0, 0.2496], ["Sn", "2c", "1/3", "2/3", 0], ["Sn", "2d", "1/3", "2/3", 0.5], ["Sn", "2e", 0, 0, 0.3252]], "relaxed_in": "r²SCAN", "starting_structure": "a measured one from the Crystallography Open Database"}, "values": {"unscreened_plasma_energy_of_free_electrons_eV": 2.32, "least_unscreened_plasma_energy_over_polarisations_eV": 2.03, "polarisation_of_plasmon_and_onset": "across c", "lowest_plasmon_eV": 17.14, "interband_onset_eV": null, "reflectance_percent": {"450 nm": 46, "550 nm": 48, "633 nm": 52, "650 nm": 52}, "permittivity_at_633_nm": {"ε1": 2.0, "ε2": 20}, "interband_ε2": {"0.5 eV": 62, "0.75 eV": 53, "1 eV": 37, "1.25 eV": 34, "1.5 eV": 29, "2 eV": 19, "3 eV": 15, "5 eV": 14}, "colour_CIELAB": {"L*": 75, "a*": 2, "b*": 3, "C*": 4}, "sunlight_absorbed_by_an_opaque_piece_percent": 45, "daylight_through_a_10_nm_film_percent": 25, "width_of_hyperbolic_range_eV": 0.0, "absorption_of_a_small_sphere_in_water_um2_per_um3": {"400 to 700 nm": 13, "700 to 1350 nm": 4.6}, "mean_interband_ε2_from_800_to_2500_nm": 42}, "ground_state": {"method": "r²SCAN", "program": "our DFT code", "energy_above_hull_meV_per_atom": 0, "magnetic_order_without_4f_moments": "none"}, "notes_on_the_results": {"notes": ["The free electrons' plasma energy is 2.32 eV (2.5 across c and 2.0 along c). The plasmon is given for light polarised across c, where the crystal conducts best. That polarisation's ε₁ first rises through zero at 0.30 eV, but with an ε₂ of 95 that is too damped to count as a plasmon. The lowest zero that is sharp, or has little loss, is the plasmon at 17.14 eV.", "For light polarised across c, the ε₂ of the transitions between bands is already over 1 at 0.3 eV, the lowest energy that is looked at, so no onset is given. A clear window, in which it stays under 1 just above the plasmon, is looked for only where the plasmon lies under 5 eV.", "At 633 nm, depending on the polarisation, it reflects 50% across c and 54% along c, a contrast of 4 points.", "The absorption of a small sphere of it in water has no strong, clear peak between 0.5 and 5 eV, but rises to 38 μm² per μm³ by 5 eV. The sphere's plasmon needs ε₁ near −3.5 and a small ε₂.", "From 2.95 eV to 3.53 eV, ε₁ is negative for one polarisation and positive for another, and that is the widest of several such stretches. But to count as hyperbolic it has to be larger in size than ε₂ in both, and no such range is 0.05 eV wide. Within that stretch it comes nearest at 3.28 eV, where ε is 3.5 + 17i across c and −1.1 + 13i along c."]}, "run_times": {"this_property": ["Our DFT code, r²SCAN single point with independent-particle optics (13 atoms, 320 k-points, 114 empty bands): 51 min on 4 vCPUs (AMD EPYC)."]}}